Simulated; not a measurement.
{"formula": "Sc2Te5O13", "space_group": "P-1", "property": "spin–orbit splittings at the band edges", "method": {"name": "r²SCAN with spin–orbit coupling", "program": "dft", "known_error": "In our tests on 11 semiconductors with no atom heavier than tellurium, r²SCAN's split-off energies were typically 5% under the measured ones (in Carrier and Wei, arXiv:cond-mat/0403409), while its gaps are usually too narrow, and its spin splittings have had only one test against measurement (Sakano et al., arXiv:1205.3005)."}, "notes": ["The bands, and so the gap, were made self-consistent with spin–orbit coupling, with no atom moved.", "The crystal has an inversion, which with time reversal keeps every level twofold, so no band's spins are split.", "Coordinates of k are in the reciprocal axes of the conventional cell.", "The remaining notes are on the crystal's structure and ground state.", "The gap in r²SCAN+rVV10 is typically 20 to 30% too narrow, by our tests."], "structure": {"cell": {"a": 6.598, "b": 8.53, "c": 10.372, "alpha": 86.47, "beta": 86.28, "gamma": 74.06}, "sites": [["Sc", "2i", 0.0105, 0.2548, 0.2463], ["Sc", "2i", 0.4478, 0.9563, 0.8093], ["Te", "2i", 0.1433, 0.86, 0.0991], ["Te", "2i", 0.1648, 0.2983, 0.6374], ["Te", "2i", 0.2657, 0.8984, 0.4781], ["Te", "2i", 0.2888, 0.3813, 0.9745], ["Te", "2i", 0.4546, 0.4113, 0.2992], ["O", "2i", 0.0255, 0.8543, 0.5666], ["O", "2i", 0.0471, 0.3285, 0.0509], ["O", "2i", 0.0673, 0.7719, 0.2826], ["O", "2i", 0.0788, 0.5126, 0.6962], ["O", "2i", 0.1422, 0.0022, 0.9112], ["O", "2i", 0.2301, 0.0171, 0.1844], ["O", "2i", 0.3051, 0.731, 0.7784], ["O", "2i", 0.3192, 0.2445, 0.2915], ["O", "2i", 0.3367, 0.0073, 0.6148], ["O", "2i", 0.3543, 0.2178, 0.7704], ["O", "2i", 0.3503, 0.4932, 0.1171], ["O", "2i", 0.4489, 0.6853, 0.5193], ["O", "2i", 0.4794, 0.1763, 0.0153]], "relaxed_in": "r²SCAN+rVV10", "starting_structure": "a calculated one from the Materials Project"}, "values": {"r²SCAN_gap_without_the_coupling_eV": 3.27, "r²SCAN_gap_with_the_coupling_eV": 3.24, "valence_top_at": "near k = (0.33, −0.08, 0.22)", "conduction_bottom_at": "zone-boundary point k = (0, 0.5, 0.5)", "valence_spin_splitting_meV": 0, "valence_spin_splitting_coefficient_α_eV_Å": 0, "conduction_spin_splitting_meV": 0, "conduction_spin_splitting_coefficient_α_eV_Å": 0}, "ground_state": {"method": "r²SCAN+rVV10", "program": "dft", "energy_above_hull_meV_per_atom": 0, "magnetic_order": "none"}, "notes_on_the_results": {"notes": ["Without the coupling, neither edge is a threefold level that lies clear of the other bands, so no split-off energy is given."]}, "run_times": {"this_property": ["r²SCAN single point, 2 runs (40 atoms): 13 s (18 k-points) and 60 s (72 k-points) on 16 vCPUs (AMD EPYC).", "r²SCAN single point with band energies, 3 runs (40 atoms, 18 k-points): from 19 s (bands at 30 k-points) to 47 s (bands at 111 k-points) on 16 vCPUs (AMD EPYC), summing to 98 s.", "r²SCAN+SOC single point with band energies (40 atoms, 18 k-points, with a search for the band edges): 1.7 h on 16 vCPUs (Intel Xeon).", "Together these used 28 vCPU-hours."]}}